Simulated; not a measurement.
{"material": "amorphous Hf₅₈La₂₈Si₈Ba₆ oxide", "nominal_atomic_percent": {"Ba": 2.14, "Hf": 20.71, "La": 10.0, "O": 64.29, "Si": 2.86}, "how_its_cells_were_made": "The learned potential PET-MAD-S 1.6 cooled 6 melts of about 100 atoms (starting temperature 4200 to 4400 K) at 92 to 97 K/ps, with its pressure corrected to DFT's, to 45% of their starting temperature, and then to 300 K in a few ps. VASP, in r²SCAN+rVV10 without spin, then relaxed each glass's atoms and volume at 0 K. Springs kept the hot anions from pairing. So fast a quench leaves more disorder than a real glass has, and the composition may really crystallise or unmix.", "cell": "Number 2 of 6. One cell's values scatter about the glass's.", "atoms_in_the_cell": {"Ba": 2, "Hf": 21, "La": 10, "O": 65, "Si": 3}, "structure": {"method": "A learned potential's quench, last relaxed in r²SCAN+rVV10 by our DFT code.", "cubic_cell_side_angstrom": 11.196, "positions_angstrom": {"Ba": [[6.58, 9.43, 8.61], [5.51, 10.89, 1.54]], "Hf": [[10.74, 2.65, 6.0], [1.73, 2.4, 3.58], [6.29, 6.95, 2.51], [9.64, 7.87, 9.98], [3.23, 8.62, 11.06], [7.43, 5.87, 11.04], [8.18, 1.34, 7.31], [1.27, 6.34, 9.23], [10.42, 7.85, 6.89], [0.69, 7.02, 1.64], [4.09, 5.6, 0.49], [9.38, 0.9, 3.53], [3.4, 0.12, 9.35], [9.13, 9.15, 1.7], [7.15, 2.8, 2.36], [2.11, 3.37, 8.54], [0.0, 8.68, 4.01], [1.34, 11.06, 5.65], [4.91, 4.7, 4.22], [8.76, 0.42, 11.05], [3.29, 9.07, 3.68]], "La": [[10.62, 3.43, 0.41], [8.74, 4.74, 7.96], [6.84, 9.66, 4.67], [4.63, 5.98, 8.01], [9.58, 5.23, 3.76], [5.87, 2.64, 9.72], [4.96, 1.33, 5.79], [11.18, 10.96, 8.89], [1.81, 5.43, 5.41], [1.01, 11.12, 1.24]], "O": [[1.44, 10.25, 3.72], [1.28, 8.06, 7.84], [0.32, 7.29, 10.8], [2.28, 5.48, 7.75], [3.21, 9.52, 1.65], [9.13, 2.9, 2.79], [0.65, 2.16, 1.89], [5.61, 7.12, 0.6], [4.91, 7.96, 3.53], [7.83, 6.99, 9.38], [4.15, 5.68, 5.73], [6.08, 3.1, 4.19], [1.3, 3.32, 6.77], [0.93, 4.44, 9.83], [3.22, 6.7, 9.99], [11.16, 5.22, 1.83], [2.3, 10.49, 7.62], [10.01, 7.41, 2.93], [6.29, 8.04, 6.29], [2.62, 8.99, 5.68], [8.76, 7.37, 0.56], [9.56, 9.05, 8.27], [0.13, 0.8, 6.9], [1.94, 9.96, 10.35], [4.74, 5.45, 2.42], [7.64, 10.1, 0.5], [7.66, 1.97, 0.45], [9.4, 9.96, 3.77], [11.18, 6.93, 5.26], [4.69, 10.57, 4.25], [3.94, 8.39, 8.01], [7.4, 5.12, 1.88], [2.69, 1.26, 5.14], [10.51, 6.5, 8.47], [9.98, 9.68, 10.79], [2.65, 6.89, 1.11], [5.35, 2.68, 1.4], [7.36, 0.9, 3.14], [1.71, 7.58, 3.43], [9.71, 2.59, 7.84], [6.84, 0.02, 6.4], [9.01, 1.5, 5.45], [6.92, 2.75, 7.66], [11.07, 9.5, 5.9], [8.68, 7.08, 6.1], [0.1, 9.02, 1.81], [9.77, 0.09, 1.68], [3.15, 3.81, 4.03], [4.06, 3.59, 8.49], [4.6, 9.84, 10.36], [9.64, 4.36, 5.89], [10.64, 1.19, 10.64], [6.83, 6.1, 4.42], [0.16, 1.22, 4.4], [8.62, 4.46, 10.39], [8.23, 0.37, 9.07], [3.09, 1.52, 2.16], [3.18, 3.77, 0.48], [6.73, 5.5, 6.97], [4.03, 1.33, 10.92], [5.66, 4.97, 10.35], [7.39, 8.58, 2.66], [4.84, 0.75, 8.22], [1.93, 1.49, 9.2], [0.45, 3.8, 4.32]], "Si": [[3.81, 2.37, 1.0], [7.1, 6.69, 5.95], [2.61, 8.89, 7.3]]}}, "density": {"method": "The volume that VASP's r²SCAN+rVV10 gave after the learned potential's quench.", "known_error": "It was 4% from the measured density (root mean square) in 45 oxide glasses and dense films.", "g_per_cm3": 7.73}, "thermal_conductivity": {"method": "Calculated by the harmonic theory of Allen and Feldman, in r²SCAN+rVV10 without spin, by our plane-wave PAW DFT code. That relaxed the cell's atoms again at its volume, to 0.003 eV/Å, and found its force constants by perturbation theory, at 500 eV and Γ. They were interpolated to 4×4×4 wavevectors, with the long-ranged forces of the Born charges. A mode's diffusivity sums its couplings to the others by the heat flux, and we gave that sum's delta function a Gaussian's standard deviation of 1 meV, which is four spacings of the lower half of the modes. The modes have Bose–Einstein statistics, and the structure is frozen at every temperature. Anharmonicity, the long free paths of sound waves, any electrons' heat and a film's interfaces are left out.", "known_error": "It usually reads low, and it failed its check on films. For about 55 bulk oxide glasses at room temperature, it gave a median 0.8 of the measured value, and 0.65 to 1.1 for eight in ten. About a quarter of those were measured as diffusivities, which we multiplied by our own heat capacities. For 19 oxide and nitride films the median was 0.8 too, but that range was 0.5 to 1.6, and it predicted the changes between one laboratory's films no better than assuming none. In–Zn and In–Ga–Zn oxides read 0.45 to 0.75, and no oxide of Hf or Zr could be checked. Other temperatures are nearly unchecked, and the cold values can be much lower still, as Si₃N₄'s was at 100 K.", "at_300_k_w_per_m_k": 0.717, "along_x_y_and_z_at_300_k_w_per_m_k": [0.703, 0.67, 0.778], "by_temperature_w_per_m_k": {"100 K": 0.386, "150 K": 0.514, "200 K": 0.607, "250 K": 0.671, "300 K": 0.717, "400 K": 0.773, "500 K": 0.804, "600 K": 0.822}}, "dielectric_response": {"method": "Perturbation theory in r²SCAN+rVV10 by our DFT code, on a shifted 2×2×2 mesh, with the ions' part from the harmonic modes at Γ. One soft mode can dominate that part in a cell.", "known_error": "These weren't themselves checked against measurements. In 356 oxide cells both constants were a median 2% above those of a method in VASP, whose static constant erred by about 25% against measured oxides. That one was 1.6 to 1.8 times too high for five of nine films with much La or Zr, and only 0.4 to 0.6 of the four highest measured constants, those of Nb₂O₅, SrTa₂O₆, LaLuO₃ and a bismuth borate.", "electronic_dielectric_constant": 4.07, "static_dielectric_constant": 21.5, "mean_born_charges_e": {"Ba": 2.76, "Hf": 4.82, "La": 4.25, "O": -2.45, "Si": 3.39}}, "run_times": ["r²SCAN+rVV10 relaxation, perturbation theory with a field and Allen–Feldman sums in our DFT code (101 atoms): 855 s on 16 vCPUs (AMD EPYC)."]}